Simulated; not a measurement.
{"formula": "MgNiPt2O6", "space_group": "Cmmm", "property": "spin–orbit splittings at the band edges", "method": {"name": "r²SCAN with spin–orbit coupling", "program": "dft", "known_error": "In our tests on 11 semiconductors with no atom heavier than tellurium, r²SCAN's split-off energies were typically 5% under the measured ones (in Carrier and Wei, arXiv:cond-mat/0403409), while its gaps are usually too narrow, and its spin splittings have had only one test against measurement (Sakano et al., arXiv:1205.3005)."}, "notes": ["The bands, and so the gap, were made self-consistent with spin–orbit coupling, with no atom moved.", "The crystal has an inversion, which with time reversal keeps every level twofold, so no band's spins are split.", "Coordinates of k are in the reciprocal axes of the conventional cell.", "The remaining notes are on the crystal's structure and ground state.", "In a compound of low-spin Fe, Co or Ni without moments, the gap in r²SCAN+U can be too wide as well as too narrow."], "values": {"r²SCAN_gap_without_the_coupling_eV": 0.86, "r²SCAN_gap_with_the_coupling_eV": 0.87, "valence_top_at": "zone-boundary point k = (0, 1, 0.5)", "conduction_bottom_at": "near k = (0, 0.67, 0.5)", "valence_spin_splitting_meV": 0, "valence_spin_splitting_coefficient_α_eV_Å": 0, "conduction_spin_splitting_meV": 0, "conduction_spin_splitting_coefficient_α_eV_Å": 0}, "structure": {"cell": {"a": 6.905, "b": 9.739, "c": 3.148}, "sites": [["Mg", "2a", 0, 0, 0], ["Ni", "2b", 0.5, 0, 0], ["Pt", "4f", 0.25, 0.25, 0.5], ["O", "4j", 0, 0.1436, 0.5], ["O", "8p", 0.1988, 0.3744, 0]], "relaxed_in": "r²SCAN+U (U = 2.4 eV on Ni)", "starting_structure": "a calculated one, made by putting other elements into a structure from the Materials Project or the Crystallography Open Database and relaxing it with the learned potential PET-OMat"}, "ground_state": {"method": "r²SCAN+U", "program": "dft", "energy_above_hull_meV_per_atom": 16, "magnetic_order": "none"}, "notes_on_the_results": {"notes": ["Without the coupling, neither edge is a threefold level that lies clear of the other bands, so no split-off energy is given."]}, "run_times": {"this_property": ["r²SCAN single point, 2 runs (10 atoms): 9 s (105 k-points) and 14 s (384 k-points) on 4 vCPUs (AMD EPYC).", "r²SCAN single point with band energies (10 atoms, 240 k-points, bands at 197 k-points): 7 s on 16 vCPUs (AMD EPYC).", "r²SCAN single point with band energies, 2 runs (10 atoms, 240 k-points): 13 s (bands at 25 k-points) and 14 s (bands at 20 k-points) on 4 vCPUs (AMD EPYC).", "r²SCAN+SOC single point with band energies (10 atoms, 144 k-points, with a search for the band edges over many further k-points): 11 s on 16 vCPUs (AMD EPYC).", "Together these used 8.1 vCPU-minutes."]}}